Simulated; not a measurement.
{"formula": "Ag2OsBr6", "space_group": "R-3", "property": "orbital make-up of the electronic states", "method": {"name": "r²SCAN+rVV10, with Löwdin's projections of the states", "program": "our DFT code", "known_error": "In our tests on 61 crystals, our DFT code and VASP agreed within 0.05 eV on a centre and 1 point on a share nine times in ten, but another choice of orbitals often changes a share by 10 to 60% of itself, and typically moves a centre by 0.1 eV, or by 0.3 for an early metal's d and 0.7 for a metal's p."}, "notes": ["Our DFT code projects the states on free atoms' orbitals, made orthogonal by Löwdin's method, and our own script averages over energy, so counts and shares are approximate.", "A shell's centre is the mean energy of the middle 80% of its filled states, over all its element's atoms, and its marks are the means around their 10% and 90% points. Its count includes its share of the bonds, so a formally empty shell has one too.", "Energies are from the valence-band top, and states are counted down to −12 eV, or −17 for Br 4p. A shell may have gaps between its marks, so its centre is a mean and needn't be a level. Weight in a distant band can pull a mark far out, and the centre too.", "The shares of the highest filled and the lowest empty state are means over any states that are degenerate with them. Those within 0.3 eV can differ, since a flatter band nearby can outweigh that state.", "The rest of the states lies in shells that aren't named, such as most elements' outer s, or in no orbital, as between the atoms. Most metals' empty p shells aren't projected on, so their neighbours' counts and shares take in part of that weight.", "These states are calculated without spin–orbit coupling, which would split Br 4p and Os 5d.", "The remaining notes are on the crystal's structure and ground state.", "Without a U, the gap in r²SCAN+rVV10 of a compound with moments on an open d shell can be several times too narrow.", "The magnetic orders were compared without spin–orbit coupling, which is strong on Os, and can change which is lowest.", "r²SCAN+rVV10 can choose the wrong magnetic order, or give one to a crystal that really has none."], "caution": "The crystal's structure or ground state is in some doubt; see the notes after the results.", "structure": {"cell": {"a": 6.862, "c": 17.364}, "sites": [["Ag", "6c", 0, 0, 0.3075], ["Os", "3a", 0, 0, 0], ["Br", "18f", 0.0307, 0.3104, 0.0829]], "relaxed_in": "r²SCAN+rVV10", "starting_structure": "a calculated one, made by putting other elements into a structure from the Materials Project or the Crystallography Open Database and relaxing it with the learned potential PET-OMat"}, "values": {"filled_shells": {"Ag 4d": {"electrons_per_atom": 9.9, "centre_eV": -2.56, "lower_mark_eV": -3.9, "upper_mark_eV": -1.1}, "Os 5d": {"electrons_per_atom": 6.3, "centre_eV": -3.12, "lower_mark_eV": -5.2, "upper_mark_eV": -0.4}, "Br 4p": {"electrons_per_atom": 5.3, "centre_eV": -3.11, "lower_mark_eV": -5.1, "upper_mark_eV": -0.8}}, "shares_within_0.3_eV_of_the_valence_band_top_percent": {"Os 5d": 53, "Br 4p": 37, "Ag 4d": 7, "the rest": 3}, "shares_within_0.3_eV_of_the_conduction_band_bottom_percent": {"Os 5d": 64, "Br 4p": 29, "Ag 4d": 3, "the rest": 3}, "shares_of_the_highest_filled_state_percent": {"Os 5d": 52, "Br 4p": 38, "Ag 4d": 7, "the rest": 3}, "shares_of_the_lowest_empty_state_percent": {"Os 5d": 65, "Br 4p": 26, "Ag 4d": 4, "the rest": 6}}, "ground_state": {"method": "r²SCAN+rVV10", "program": "our DFT code", "energy_above_hull_meV_per_atom": 2, "magnetic_order": "antiferromagnetic"}, "notes_on_the_results": {"notes": ["The remaining notes are on the crystal's structure and ground state.", "The crystal's relaxation moved far from the starting structure.", "In its magnetic order, a distortion strains the crystal by up to 0.5% and shifts atoms by up to 0.04 Å, which is averaged out in the structure that is given."]}, "run_times": {"this_property": ["Our DFT code, r²SCAN+rVV10 single point with density of states (18 atoms, 60 k-points, 384-point k-mesh for the density of states, spin-polarised): 92 s on 16 vCPUs (AMD EPYC)."]}}